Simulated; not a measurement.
{"formula": "C10H12I4N2Pb", "space_group": "P2_1/c", "property": "band gap under pressure", "method": {"name": "r²SCAN+rVV10, from cells of slightly less and more volume with the shape and atoms relaxed, at 0 K", "program": "dft", "known_error": "In our tests of r²SCAN on nine mostly stiff crystals without moments, the gap's dE/d ln V was on average 1.0 eV from the measured one and its dE/dP 7 meV per GPa, though a soft crystal's error per GPa can be many times that."}, "notes": ["Its molecules, chains or layers are only weakly bound to one another, so the modulus, and any slope per GPa, is rough.", "The slopes leave out spin–orbit coupling, which can change them.", "The remaining notes are on the crystal's structure and ground state.", "Without spin–orbit coupling, the gap in r²SCAN+rVV10 of a halide of Tl or Pb is typically about 10% too narrow.", "With spin–orbit coupling a gap in r²SCAN+rVV10 is usually too narrow, so it needn't be nearer the real one than the gap without."], "caution": "The crystal's structure or ground state is in some doubt; see the notes after the results.", "structure": {"cell": {"a": 10.997, "b": 8.97, "c": 8.735, "beta": 90.28}, "sites": [["N", "4e", 0.2404, 0.0985, 0.4063], ["H", "4e", 0.1546, 0.065, 0.4363], ["H", "4e", 0.1999, 0.6093, 0.1159], ["H", "4e", 0.2474, 0.2127, 0.4307], ["H", "4e", 0.2486, 0.0846, 0.2879], ["H", "4e", 0.3545, 0.754, 0.2591], ["H", "4e", 0.429, 0.2161, 0.2877], ["Pb", "2a", 0, 0, 0], ["C", "4e", 0.2958, 0.5905, 0.0947], ["C", "4e", 0.3322, 0.0133, 0.4898], ["C", "4e", 0.3838, 0.6729, 0.1754], ["C", "4e", 0.456, 0.0429, 0.4585], ["C", "4e", 0.4949, 0.1505, 0.351], ["I", "4e", 0.0084, 0.6857, 0.8167], ["I", "4e", 0.2884, 0.0332, 0.0145]], "relaxed_in": "r²SCAN+rVV10", "starting_structure": "a measured one from the Crystallography Open Database"}, "values": {"gap_slope_with_pressure_meV_per_GPa": -152, "gap_slope_with_log_volume_eV": 2.32, "least_direct_gap_slope_with_log_volume_eV": 2.32, "hydrostatic_bulk_modulus_GPa": 15.3}, "ground_state": {"method": "r²SCAN+rVV10", "program": "dft", "energy_above_hull_meV_per_atom": 130, "band_gap_eV": 2.34, "band_gap_with_spin_orbit_eV": 1.51, "magnetic_order": "none"}, "notes_on_the_results": {"notes": ["With 2% less and more volume (steps of 0.02 in ln V), and the shape and atoms relaxed, the pressure changes by +0.32 and −0.29 GPa, which is a bulk modulus of 15.3 GPa. Each 1% of volume changes a by 0.52%, b by 0.22% and c by 0.26%, and the angles too.", "The r²SCAN+rVV10 gap changes by −49 meV when squeezed and by +44 meV when stretched, so dE/d ln V is 2.32 eV and dE/dP is −151.8 meV per GPa.", "The gap stays direct, so the least direct gap has nearly the same slope.", "The remaining notes are on the crystal's structure and ground state.", "The ground state's band edges weren't searched for again with spin–orbit coupling, so its gap with that may be too wide."]}, "run_times": {"this_property": ["r²SCAN+rVV10 relaxation in a fixed cell, 9 runs (58 atoms, 54 k-points): from 17 s (1 step) to 2.4 min (7 steps) on 16 vCPUs, summing to 9.1 min.", "r²SCAN+rVV10 single point with band energies, 3 runs (58 atoms, 12 k-points): from 14 s to 40 s (both of those: bands at 35 k-points) on 16 vCPUs, summing to 80 s.", "Together these used 2.8 vCPU-hours."]}}